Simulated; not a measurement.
{"formula": "Ag2MnSnSe4", "space_group": "Pmn2_1", "property": "spontaneous polarisation and its reversal", "method": {"name": "r²SCAN+rVV10, with a search for a non-polar structure from which the Berry phase could be followed, at 0 K", "program": "The DFT code, with our own scripts for that search", "known_error": "The error of these figures isn't known, since our tests against measurement counted no such run."}, "notes": ["The search went on to far references, which take a large shear, or a shift of over 1.2 Å for some atom or 0.56 Å as a root mean square.", "Of six far references that were found, DFT was given only the two that a learned potential, PET-OMat, chose after relaxing each itself. No value here is the potential's.", "References were sought only in the cell of the crystal's magnetic order. An antipolar order that needs a larger cell wasn't tried, and could lie far lower, even below the crystal.", "The values leave out spin–orbit coupling.", "The remaining notes are on the crystal's structure and ground state.", "Another structure of this formula, one from our own calculations in space group I-4, lies 7 meV per atom below the crystal.", "Without a U, the gap in r²SCAN+rVV10 of a compound with moments on an open d shell can be several times too narrow.", "r²SCAN+rVV10 can choose the wrong magnetic order, or give one to a crystal that really has none."], "values": {"spontaneous_polarisation_μC_per_cm2": null, "switching_barrier_upper_bound_meV_per_atom": null, "polar_well_depth_upper_bound_meV_per_atom": null, "ideal_switching_field_upper_bound_MV_per_cm": null}, "structure": {"cell": {"a": 8.223, "b": 7.402, "c": 6.976}, "sites": [["Ag", "4b", 0.2549, 0.1804, 0], ["Mn", "2a", 0, 0.6579, 0.026], ["Sn", "2a", 0, 0.3339, 0.5194], ["Se", "2a", 0, 0.3417, 0.1538], ["Se", "2a", 0, 0.6492, 0.663], ["Se", "4b", 0.2477, 0.8409, 0.1276]], "relaxed_in": "r²SCAN+rVV10", "starting_structure": "a calculated one from the Materials Project"}, "ground_state": {"method": "r²SCAN+rVV10", "program": "dft", "energy_above_hull_meV_per_atom": 22, "magnetic_order": "antiferromagnetic"}, "notes_on_the_results": {"notes": ["No polarisation or barrier is given. The reference is a non-polar structure halfway to the reversed crystal, but it came out with no gap, or one under 0.15 eV, which in a magnet may be a failing of the calculation. Each atom is taken straight to a nearby place of its kind in the reversed copy, so routes on which a group turns far, and most on which layers slide, aren't tried.", "Relaxed with its symmetry held, the reference has space group Pmmn, and came out 106 meV per atom above the crystal.", "With its own axes and origin (choice 2), it has a = 5.633 Å, b = 8.38 Å and c = 8.465 Å, with Ag at 4e (0.25, 0.516, 0.1612), Mn at 2a (0.25, 0.25, 0.6439), Sn at 2b (0.25, 0.75, 0.6836), Se at 2a (0.25, 0.25, 0.3456), Se at 2b (0.25, 0.75, 0.3816) and Se at 4e (0.25, 0.0155, 0.8422).", "This reference did relax, but we give no depth for the polar well where a calculation on its route failed or is in doubt.", "A far one, in space group I4/mmm, lies 44.4 meV per atom above the crystal. It gives no polarisation, since it came out with no gap, or one under 0.15 eV, which in a magnet may be a failing of the calculation.", "A far one, in space group Pmna, lies 86.4 meV per atom above the crystal. It gives no polarisation, since it came out with no gap, or one under 0.15 eV, which in a magnet may be a failing of the calculation."]}, "run_times": {"this_property": ["r²SCAN+rVV10 relaxation, 6 runs (32 atoms, spin-polarised): from 66 s (60 k-points, 4 steps) to 5.0 min (32 k-points, 13 steps) on 16 vCPUs (Intel Xeon), summing to 17 min.", "r²SCAN+rVV10 single point, 3 runs (32 atoms, spin-polarised): from 84 s (120 k-points) to 2.6 min (144 k-points) on 16 vCPUs (Intel Xeon), summing to 5.8 min.", "The learned potential PET-OMat, screening of polarisation-switching paths (32 atoms, 6 paths): 66 s on 4 vCPUs (AMD EPYC).", "Together these used 6.2 vCPU-hours."]}}